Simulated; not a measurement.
{"formula": "HoErNCl3", "space_group": "C2/m", "property": "relaxed structure and formation energy", "method": {"name": "r²SCAN+rVV10", "program": "our DFT code"}, "notes": ["A learned potential took the relaxation's first steps, and DFT finished it. No distortion of lower symmetry was looked for, except any that an order of spins or orbitals brings, so the crystal may be unstable against one.", "The hull is built from a list of measured and predicted phases of these elements, in the same method. Most of those were relaxed by a learned potential and then loosely by DFT, which in a few left the potential's cell as it was.", "A label such as Cl1 counts that element's sites, in the structure's order.", "Our list of phases has no other structure of this formula, so none was compared.", "Ho and Er are calculated as trivalent, with their 4f electrons held in the core, so those moments and levels are left out. Their PAW files are pslibrary's, regenerated with an added f projector that was set by agreement with VASP.", "Holding 4f in the core leaves false steps in formation energy from one lanthanide to the next. The energy above the hull mostly cancels these steps. A frozen 4f shell overstates the lanthanides' contraction. In our r²SCAN tests against measured cells, insulators' volumes were typically 2% too large with Pr or Nd and 1 to 2% too small with Dy to Tm, against 0.5% too large with Y, La or Lu.", "The gap in r²SCAN+rVV10 is usually too narrow, but the 4f levels that are left out, above all Pr's and Tb's, can really lie inside a wide gap, and make the real one narrower still."], "structure": {"cell": {"a": 15.334, "b": 3.768, "c": 10.279, "beta": 119.35}, "sites": [["Ho", "4i", 0.1367, 0, 0.2937], ["Er", "4i", 0.4117, 0, 0.0482], ["N", "4i", 0.4241, 0, 0.8432], ["Cl", "4i", 0.0529, 0, 0.743], ["Cl", "4i", 0.2272, 0, 0.1138], ["Cl", "4i", 0.3387, 0, 0.4838]], "relaxed_in": "r²SCAN+rVV10", "before_relaxation": {"source": "a calculated one from the Open Quantum Materials Database", "space_group": "C2/m", "cell": {"a": 16.841, "b": 3.791, "c": 10.899, "beta": 123.43}, "sites": [["Ho", "4i", 0.138, 0, 0.2922], ["Er", "4i", 0.4193, 0, 0.0424], ["N", "4i", 0.4236, 0, 0.8431], ["Cl", "4i", 0.0417, 0, 0.7526], ["Cl", "4i", 0.2157, 0, 0.1143], ["Cl", "4i", 0.3316, 0, 0.4878]]}}, "values": {"formation_energy_eV_per_atom": -2.55, "energy_above_hull_meV_per_atom": 1, "band_gap_eV": 2.31, "gap_is_direct": false, "least_direct_gap_eV": 3.0, "density_g_per_cm3": 5.81, "volume_Å3_per_atom": 21.57, "magnetic_order_without_4f_moments": "none", "dimensions_of_bonding": 3, "is_polar": false, "nearest_neighbours_Å": {"Er–N": 2.2, "Ho–N": 2.26, "Er–Cl": 2.7, "Ho–Cl": 2.74}, "neighbours": {"Ho": "2 N at 2.26 Å (113° apart) and 5 Cl (2 at 2.74, 1 at 2.80 and 2 at 2.84 Å)", "Er": "2 N at 2.20 and 2.21 Å (83° apart) and 5 Cl (2 at 2.70, 2 at 2.72 and 1 at 3.21 Å)", "N": "2 Er at 2.20 and 2.21 Å and 2 Ho at 2.26 Å", "Cl1": "2 Er at 2.70 Å and 1 Ho at 2.74 Å", "Cl2": "3 Er (2 at 2.72 and 1 at 3.21 Å) and 1 Ho at 2.80 Å", "Cl3": "3 Ho (1 at 2.74 and 2 at 2.84 Å)"}, "shortest_distances_of_other_pairs_Å": {"Er–Er": 3.31, "Ho–Er": 3.65, "Ho–Ho": 3.77}, "lowest_mixture_of_other_formulas": [{"formula": "Er2NCl3", "space_group": "Pbcn", "share_of_atoms": 0.5, "formation_energy_eV_per_atom": -2.548, "structure_is_by_analogy": true}, {"formula": "Ho2NCl3", "space_group": "Pbcn", "share_of_atoms": 0.5, "formation_energy_eV_per_atom": -2.553, "structure_is_by_analogy": true}], "energy_above_that_mixture_meV_per_atom": 1}, "notes_on_the_results": {"notes": ["Through its 2 N and 5 Cl, Ho shares edges with 4 Ho and 4 Er, and a corner with 1 Er. Through its 2 N and 5 Cl, Er shares edges with 4 Ho and 5 Er, and a corner with 1 Ho.", "The crystal's strongest bonds, judged by their lengths, formed layers before its relaxation, and now form a three-dimensional network. A bond that joins them, Er–Cl, has shortened from 3.92 to 3.21 Å.", "The formation energy is relative to hcp Ho (taken without spin, though weak 5d moments would lower that metal by about 20 meV per atom in r²SCAN with 4f frozen), hcp Er (taken without spin, though weak 5d moments would lower that metal by about 20 meV per atom in r²SCAN with 4f frozen), N₂ molecules and Cl₂ molecules.", "No moments survive from a start with parallel spins.", "The band gap is indirect, from the zone-boundary point k = (0.5, 0.5, 0) to the zone-boundary point k = (1, 0, 0). The least direct gap lies at the zone-boundary point k = (1, 0, 0). Here k is in the reciprocal axes of the conventional cell."], "on_the_method": {"known_error": "On compounds with a large volume per atom in our tests, it missed measured formation enthalpies by 0.06 eV per atom and volumes by 1.7% on average. Its competing phases and elements may have used any of our builds. Put on one zero, their energies agreed within 0.13 meV per atom in nine of ten, but about one magnetic run in fifty ended in another state."}}, "run_times": {"relaxation_and_ground_state": ["The learned potential PET-OMat, first guess at the structure, which DFT may not use (12 atoms): 7 s on 4 vCPUs (Intel Xeon).", "Our DFT code, r²SCAN+rVV10 single point (12 atoms, 40 k-points, spin-polarised): 14 s on 4 vCPUs (Intel Xeon).", "Our DFT code, r²SCAN+rVV10 single point (12 atoms, 160 k-points): 12 s on 16 vCPUs (Intel Xeon).", "Our DFT code, r²SCAN+rVV10 relaxation, 2 runs (12 atoms, 40 k-points): 7 s (2 steps) and 16 s (8 steps) on 16 vCPUs (Intel Xeon).", "Our DFT code, r²SCAN+rVV10 single point with band energies, 2 runs (12 atoms, 40 k-points): 9 s (bands at 99 k-points) and 12 s (bands at 53 k-points) on 16 vCPUs (Intel Xeon).", "Our DFT code, r²SCAN+rVV10 single point with band energies (12 atoms, 40 k-points, bands at 15 k-points): 13 s on 4 vCPUs (Intel Xeon).", "Together these used 17 vCPU-minutes."]}}